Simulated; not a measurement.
{"formula": "BaPdTeO6", "space_group": "P312", "property": "point defect", "of": {"defect": "O vacancy"}, "method": {"name": "DD-RSH-CAM supercell at one k-point, with the atoms held where r²SCAN left them after a search in PBEsol, and corrected for its size", "program": "VASP 6.6.1, with our DFT code for the band gap and the permittivities, and pydefect 0.10.1 for the correction", "known_error": "Seven anion vacancies' levels were 0.2 eV from measured ones on average."}, "notes": ["Charges from +2 to −2 were calculated, in a supercell of 72 atoms whose images lie 10.4 Å apart. There, at one mean-value k-point, away from Γ, VASP relaxed eleven defect structures with PBEsol, and then, with r²SCAN, the best at each charge that the defect held. A relaxation stops, often at its first step in the second functional, once it is predicted to gain under 4 meV more in the first or 8 meV in the second, and that gain is counted. One that runs out of steps may have up to 50 meV left. The size correction (after Kumagai and Oba) uses a static permittivity of 7.7 to 11.4 by axis.", "The remaining notes are on the crystal's structure and ground state.", "In our tests on compounds of Rh, Ir, Pd, Pt or Au with oxygen or a halogen, the gap in r²SCAN was typically 30 to 50% narrower than HSE06's, which may itself be too wide."], "caution": "Some of these results are doubtful; see the notes after them.", "values": {"host_band_gap_eV": 4.93, "stable_charges": null, "transition_levels": [{"charges": "+2/+1", "above_valence_band_eV": 1.29, "below_conduction_band_eV": 3.64}, {"charges": "+1/-1", "above_valence_band_eV": null, "below_conduction_band_eV": null}, {"charges": "-1/-2", "above_valence_band_eV": 4.14, "below_conduction_band_eV": 0.79}]}, "structure": {"cell": {"a": 5.22, "c": 5.841}, "sites": [["Ba", "1a", 0, 0, 0], ["Pd", "1d", "1/3", "2/3", 0.5], ["Te", "1f", "2/3", "1/3", 0.5], ["O", "6l", 0.3798, 0.0095, 0.6873]], "relaxed_in": "r²SCAN", "starting_structure": "a calculated one from the Alexandria database"}, "ground_state": {"method": "r²SCAN", "program": "our DFT code", "energy_above_hull_meV_per_atom": 0, "magnetic_order": "none"}, "notes_on_the_results": {"notes": ["VASP then ran DD-RSH-CAM on five of the defect's structures and on the perfect cell, with the atoms held. Those are the states that were stable in r²SCAN or might become so, and the hybrid hasn't tested any other charge. The valence-band top is the perfect cell's highest level, moved by r²SCAN's step from its k-point to the true top, and the gap of 4.9 eV is DD-RSH-CAM's by our DFT code. These values leave out spin–orbit coupling, which narrows the ground state's gap by 0.05 eV. DD-RSH-CAM's share of exact exchange falls from 100% at short range to 23% at long range, which is the inverse of the crystal's electronic permittivity, and is half way between at 0.4 Å. Where a band edge is made of d levels whose shell isn't full, DD-RSH-CAM's gap can be far too wide: by 1 to 3 eV in the monoxides from MnO to NiO (Liu et al., 2020, J. Phys.: Condens. Matter 32, 015502). In our tests it is 0.7 eV too wide in TiO₂, whose shell is empty, and in LiCoO₂, whose cobalt has no moment, it is 6.5 eV where HSE06 gives 4.2.", "At a charge of 0 it was run only without spin, between two states that have spin. So a lower state there may have been missed, and the level that skips it isn't settled.", "As the Fermi level rises through the gap, the defect's charge seems to go from +2 to +1, then −1, then −2. (+2/+1) lies 1.29 eV above the valence-band top and 3.64 eV below the conduction-band bottom. (+1/−1) isn't settled, and came out 3.50 eV above the valence-band top and 1.43 eV below the conduction-band bottom. It takes more than one electron at once (negative U), and there the charge 0 lies 0.11 eV higher. (−1/−2) lies 4.14 eV above the valence-band top and 0.79 eV below the conduction-band bottom.", "Counting from the valence-band top, the study from r²SCAN's energies, in HSE06's gap of 3.3 eV, has (+2/+1) at 0.70 eV; (+1/0) at 1.68 eV; (0/−1) at 2.67 eV; (−1/−2) at 3.24 eV. That puts (+2/+1) 2.62 eV, (+1/0) 1.64 eV, (0/−1) 0.64 eV and (−1/−2) 0.08 eV below HSE06's conduction-band bottom.", "At a charge of +2, its nearest Te (at first 1.94 Å away) moves about 0.3 Å outwards, and its nearest Pd (at first 2.01 Å away) moves about 0.15 Å outwards. At a charge of +1, with one unpaired electron and 89% of the atoms' spin on one Pd and one O, its nearest Te (at first 1.94 Å away) moves about 0.25 Å outwards, and its nearest Pd (at first 2.01 Å away) moves by under 0.05 Å on average. At a charge of −1, with one unpaired electron and 47% of the atoms' spin on one Pd, its nearest Te (at first 1.94 Å away) moves about 0.15 Å inwards, and its nearest Pd (at first 2.01 Å away) moves by under 0.05 Å on average. At a charge of −2, its nearest Te (at first 1.94 Å away) moves about 0.2 Å inwards, and its nearest Pd (at first 2.01 Å away) moves about 0.05 Å inwards.", "At a charge of 0, DD-RSH-CAM leaves a force of 1.5 eV/Å, net of any in the perfect cell, on an atom of a localised state that misses being stable by 0.11 eV, so that state might gain up to some tenths of an eV by relaxing.", "In the study in r²SCAN, the last electron at a charge of −2 is bound hardly more deeply, if at all, than one that traps itself in the perfect crystal, which gains 0.69 eV with its self-interaction avoided. So it may belong or pass to the host, and that charge may not be stable."]}, "run_times": {"this_property": ["Our DFT code, r²SCAN DFPT permittivity and Born charges with their ground state (9 atoms, 5×5×5 k-mesh, further k-points of its own for the field's response): 51 s on 4 vCPUs (Intel Xeon Platinum 8124M).", "Our DFT code, RPA@r²SCAN dielectric matrix at one q-point with its ground state (9 atoms, 3 k-points, 1,237 empty bands, 150 eV screening cutoff): 15 s on 16 vCPUs (Intel Xeon).", "Our DFT code, DD-RSH-CAM single point (9 atoms, 81 k-points): 25 s on 16 vCPUs (Intel Xeon).", "Our DFT code, DD-RSH-CAM's screened stand-in single point with band energies (9 atoms, 81 k-points, bands at 1 k-point): 50 s on 16 vCPUs (Intel Xeon).", "Our DFT code, r²SCAN single point (9 atoms, 81 k-points): 12 s on 4 vCPUs (Intel Xeon).", "Our DFT code, HSE06 single point with band energies (9 atoms, 81 k-points, bands at 1 k-point): 19 s on 16 vCPUs (AMD EPYC).", "Our DFT code, r²SCAN single point with band energies (9 atoms, 180 k-points, bands at 4 k-points): 16 s on 4 vCPUs (Intel Xeon).", "Our DFT code, r²SCAN DFPT Γ-point phonons, permittivity and Born charges with their ground state (9 atoms, 5×5×5 k-mesh, further k-points of its own for the field's response): 25 s on 16 vCPUs (AMD EPYC).", "pydefect, finite-size charge corrections, 17 runs: 2 to 3 s each on 4 vCPUs, summing to 37 s.", "Its runs, timed or not, include those on the perfect crystal, and the semilocal search for the defect's structures."]}}